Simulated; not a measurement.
{"material": "Ag₃In on CdZnTe₂(001)", "family": "metallic compounds on III–V and II–VI semiconductors", "design": {"semiconductor": "CdZnTe2", "face": "(001)", "contact": "Ag3In"}, "name": "Ag₃In on CdZnTe₂(001)", "semiconductor": "CdZnTe2", "semiconductor_face": "(001)", "contact": "Ag3In", "contact_structure": "relaxed from COD 1510013", "contact_space_group": "Pm-3m", "spin": "none, so any magnetic order is left out", "terminating_element": null, "segregated_element": null, "method": "Periodic cells of alternating semiconductor and contact, each with two interfaces and its own orientation of the contact, which takes the strain. The learned potential PET-MAD chose each cell's endings and arrangement. Our DFT code then relaxed all but the semiconductor's middle in r²SCAN (PAW, 480 eV). A barrier joins r²SCAN's Fermi level to the bulk's HSE06 band edges through the electrostatic potential in that middle, with spin–orbit coupling in the valence edge. It and the interface energy are means of the cell's two interfaces. The interface energy is against the bulk semiconductor and the strained contact, whose strain energy is the learned potential's, at the chemical potentials given, which are in the middle of any range that is left free, and against the pure element for any added atoms. That with no reservoir has each cell at the potentials that favour it least, of those that the two crystals allow with the difference between the two mixed elements held as given. A relaxation has settled once its forces are under 0.12 eV/Å and the next step promises under 0.03 eV, or once they are under 0.35 eV/Å and two steps have gained under 0.03 eV.", "check_against_measurements": {"summary": "This method failed its comparison with measurements on such contacts. Against 47 published barriers of cleanly laid contacts on III–V crystals, nearly all pure metals and two on an antimony-covered face, it was 0.30 eV off (root mean square), and 0.19 eV too low on average. The difference between two contacts on one crystal was 0.22 eV off, which is worse than the 0.17 eV of predicting none, though the difference between two semiconductors under one metal did beat that. These compounds, the ordered alloys and interface energies are unchecked. So these values are this method's, and aren't known to be a real contact's.", "properties": {}}, "notes": ["every interface is clean and at 0 K; the search lets the outer 3 to 4 Å of each crystal mix, which for a reactive metal can take up most or all of the contact, as that may be only 11 Å thick", "the search is short and can miss the lowest arrangement, and the barriers have no image lowering or band bending", "the k-mesh is shifted to leave out the zone's centre, so states at a band's very edge aren't sampled; a negative barrier means that the Fermi level lies in the band, and its size is rough", "VASP supplied the band edges' small steps from the k-mesh to the true extrema, and the spin–orbit shift", "the two mixed elements' chemical potentials differ as the energies of formation of CdTe and ZnTe do, or as nearly as the contact allows", "CdZnTe₂ is an ordered crystal, which stands for the alloy with equal parts", "a parent compound's calculated gap is 0.2 to 0.4 eV too narrow, so this crystal's is probably narrower than the real alloy's", "the comparison with measurements above has no II–VI crystal; in a separate one, electron barriers on ZnS, ZnTe and CdTe were nearly 0.4 eV too low"], "caution": "Some of these results are doubtful; see the notes after them.", "electron_barrier_eV": 0.68, "hole_barrier_eV": 0.8, "hse06_band_gap_eV": 1.48, "interface_energy_J_per_m2": 0.46, "interface_energy_with_no_reservoir_J_per_m2": 0.71, "values_are": "means over the cells", "cells_without_a_result": 0, "barrier_standard_error_eV": 0.07, "barrier_standard_error_is": "from the 0.14 eV by which such a contact's cells usually scatter", "chemical_potentials_against_the_elements_eV": {"Cd": -0.56, "Zn": -0.56, "Te": -0.56, "Ag": -0.03, "In": -0.08}, "cells": [{"contact_face": "(100)", "contact_strains_percent": [6.7, 6.7], "area_angstrom2": 39.9, "formula": "Ag21Cd8In10Te18Zn8", "electron_barrier_eV": 0.64, "hole_barrier_eV": 0.84, "interface_energy_J_per_m2": 0.37, "k_mesh": [4, 4, 1], "largest_force_eV_per_angstrom": 0.056, "relaxation_settled": true, "thickest_mixed_layer_angstrom": 0.0, "contact_atoms": 31, "contact_atoms_over_3.6_angstrom_from_the_semiconductors": 26, "structure_from_the_learned_potential": {"lattice_angstrom": [[4.468, 4.468, 0.0], [-4.468, 4.468, 0.0], [0.021, 0.003, 43.346]], "species": ["Ag", "Ag", "Ag", "Ag", "Ag", "Ag", "In", "In", "Ag", "In", "Te", "Te", "Cd", "Cd", "Te", "Te", "Zn", "Zn", "Te", "Te", "Cd", "Cd", "Te", "Te", "Zn", "Zn", "Te", "Te", "Cd", "Cd", "Te", "Te", "Zn", "Zn", "Te", "Te", "Cd", "Cd", "Te", "Te", "Zn", "Zn", "Te", "Te", "In", "In", "In", "Ag", "Ag", "Ag", "Ag", "Ag", "Ag", "Ag", "In", "Ag", "In", "Ag", "Ag", "Ag", "Ag", "Ag", "In", "Ag", "In"], "cartesian_positions_angstrom": [[-0.01, 4.472, -18.28], [-0.007, 0.001, -18.284], [-2.238, 6.697, -18.229], [-2.242, 2.233, -18.244], [2.293, 4.467, -16.464], [-2.31, 4.462, -16.458], [-0.014, 2.238, -16.31], [-0.006, 6.708, -16.305], [-0.006, 0.013, -14.54], [0.002, 4.475, -14.44], [2.312, 4.474, -12.751], [-2.316, 4.473, -12.759], [-2.228, 6.705, -11.024], [-2.229, 2.244, -11.023], [0.002, 6.7, -9.305], [0.003, 2.233, -9.305], [0.001, -0.002, -7.83], [0.002, 4.466, -7.829], [2.234, 4.468, -6.376], [-2.234, 4.468, -6.376], [2.234, 2.234, -4.653], [2.234, 6.702, -4.653], [0.0, 6.702, -2.929], [0.0, 2.234, -2.929], [0.0, 0.0, -1.464], [0.0, 4.468, -1.464], [2.234, 4.468, 0.0], [-2.234, 4.468, 0.0], [2.234, 2.234, 1.724], [2.234, 6.702, 1.724], [0.0, 6.702, 3.447], [0.0, 2.234, 3.447], [0.0, 0.0, 4.912], [0.0, 4.468, 4.912], [2.234, 4.468, 6.376], [-2.234, 4.468, 6.376], [2.242, 2.234, 8.104], [2.241, 6.702, 8.078], [-0.017, 2.225, 9.823], [0.028, 6.693, 9.823], [0.002, 8.926, 11.29], [0.004, 4.458, 11.29], [-2.231, 4.716, 12.749], [2.237, 4.199, 12.752], [2.248, 6.692, 14.063], [-0.142, 6.712, 15.658], [0.166, 2.24, 15.654], [-2.225, 4.631, 15.773], [2.245, 4.313, 15.798], [2.246, 6.708, 17.543], [0.003, 4.472, 17.574], [0.017, 0.006, 17.584], [2.248, 2.228, 17.69], [-2.219, 4.443, 19.503], [0.052, 6.7, 19.463], [2.239, 4.493, 19.49], [-0.026, 2.242, 19.46], [0.008, 0.005, 21.326], [-2.219, 2.233, 21.378], [0.014, 4.47, 21.35], [2.246, 2.238, 21.325], [-2.23, 4.477, 23.198], [0.006, 6.71, 23.219], [2.252, 4.46, 23.204], [0.025, 2.233, 23.224]]}, "structure_relaxed_in_r2scan": {"lattice_angstrom": [[4.468, 4.468, 0.0], [-4.468, 4.468, 0.0], [0.017, -0.0, 43.526]], "species": ["Ag", "Ag", "Ag", "Ag", "Ag", "Ag", "In", "In", "Ag", "In", "Te", "Te", "Cd", "Cd", "Te", "Te", "Zn", "Zn", "Te", "Te", "Cd", "Cd", "Te", "Te", "Zn", "Zn", "Te", "Te", "Cd", "Cd", "Te", "Te", "Zn", "Zn", "Te", "Te", "Cd", "Cd", "Te", "Te", "Zn", "Zn", "Te", "Te", "In", "In", "In", "Ag", "Ag", "Ag", "Ag", "Ag", "Ag", "Ag", "In", "Ag", "In", "Ag", "Ag", "Ag", "Ag", "Ag", "In", "Ag", "In"], "cartesian_positions_angstrom": [[-0.01, 4.473, -18.284], [-0.004, 0.002, -18.3], [-2.238, 6.699, -18.224], [-2.24, 2.237, -18.3], [2.314, 4.489, -16.475], [-2.327, 4.445, -16.469], [-0.007, 2.237, -16.245], [-0.005, 6.706, -16.244], [-0.007, 0.003, -14.538], [-0.002, 4.473, -14.412], [2.312, 4.465, -12.739], [-2.319, 4.482, -12.743], [-2.232, 6.706, -11.01], [-2.233, 2.241, -11.024], [0.004, 6.7, -9.291], [-0.002, 2.236, -9.292], [-0.0, -0.0, -7.838], [0.0, 4.467, -7.835], [2.234, 4.468, -6.376], [-2.234, 4.468, -6.376], [2.234, 2.234, -4.653], [2.234, 6.702, -4.653], [0.0, 6.702, -2.929], [0.0, 2.234, -2.929], [0.0, 0.0, -1.464], [0.0, 4.468, -1.464], [2.234, 4.468, 0.0], [-2.234, 4.468, 0.0], [2.234, 2.234, 1.724], [2.234, 6.702, 1.724], [0.0, 6.702, 3.447], [0.0, 2.234, 3.447], [0.0, 0.0, 4.912], [0.0, 4.468, 4.912], [2.234, 4.468, 6.376], [-2.234, 4.468, 6.376], [2.238, 2.234, 8.102], [2.239, 6.702, 8.07], [-0.018, 2.228, 9.798], [0.026, 6.696, 9.797], [0.0, 8.928, 11.25], [0.005, 4.462, 11.254], [-2.234, 4.727, 12.696], [2.239, 4.195, 12.701], [2.246, 6.696, 13.982], [-0.101, 6.69, 15.608], [0.124, 2.254, 15.604], [-2.229, 4.655, 15.719], [2.249, 4.29, 15.747], [2.246, 6.71, 17.54], [0.001, 4.47, 17.558], [0.017, 0.003, 17.569], [2.245, 2.226, 17.645], [-2.203, 4.45, 19.535], [0.03, 6.688, 19.464], [2.221, 4.486, 19.517], [-0.007, 2.252, 19.463], [0.006, 0.004, 21.334], [-2.221, 2.231, 21.459], [0.014, 4.469, 21.435], [2.244, 2.239, 21.403], [-2.239, 4.487, 23.302], [-0.025, 6.729, 23.341], [2.257, 4.45, 23.312], [0.049, 2.212, 23.346]]}}, {"contact_face": "(210)", "contact_strains_percent": [6.7, -4.5], "area_angstrom2": 79.8, "formula": "Ag36Cd16In15Te36Zn16", "electron_barrier_eV": 0.69, "hole_barrier_eV": 0.78, "interface_energy_J_per_m2": 0.42, "k_mesh": [4, 4, 1], "largest_force_eV_per_angstrom": 0.034, "relaxation_settled": true, "thickest_mixed_layer_angstrom": 0.0, "contact_atoms": 51, "contact_atoms_over_3.6_angstrom_from_the_semiconductors": 39, "structure_from_the_learned_potential": {"lattice_angstrom": [[8.936, 0.0, 0.0], [0.0, 8.936, 0.0], [-4.256, -0.084, 40.35]], "species": ["Ag", "Ag", "Ag", "Ag", "Ag", "Ag", "In", "In", "Ag", "Ag", "Ag", "In", "Ag", "In", "Te", "Te", "Te", "Te", "Cd", "Cd", "Cd", "Cd", "Te", "Te", "Te", "Te", "Zn", "Zn", "Zn", "Zn", "Te", "Te", "Te", "Te", "Cd", "Cd", "Cd", "Cd", "Te", "Te", "Te", "Te", "Zn", "Zn", "Zn", "Zn", "Te", "Te", "Te", "Te", "Cd", "Cd", "Cd", "Cd", "Te", "Te", "Te", "Te", "Zn", "Zn", "Zn", "Zn", "Te", "Te", "Te", "Te", "Cd", "Cd", "Cd", "Cd", "Te", "Te", "Te", "Te", "Zn", "Zn", "Zn", "Zn", "Te", "Te", "Te", "Te", "In", "In", "Ag", "Ag", "In", "Ag", "Ag", "Ag", "Ag", "In", "In", "Ag", "Ag", "Ag", "Ag", "Ag", "Ag", "Ag", "In", "Ag", "In", "Ag", "Ag", "Ag", "Ag", "Ag", "In", "Ag", "In", "Ag", "Ag", "Ag", "Ag", "Ag", "In", "Ag", "In"], "cartesian_positions_angstrom": [[4.275, 4.177, -17.04], [8.745, 4.164, -16.922], [1.994, 8.6, -17.008], [6.539, 8.596, -17.022], [6.45, 2.348, -16.018], [2.132, 2.35, -16.009], [4.278, 6.945, -16.07], [8.744, 6.934, -16.062], [6.496, 5.204, -15.378], [2.084, 5.214, -15.381], [8.892, 0.631, -14.868], [4.496, 0.56, -14.6], [4.352, 3.446, -14.308], [8.864, 3.395, -14.188], [2.125, 0.035, -12.911], [6.837, 8.93, -12.88], [6.578, 4.396, -12.653], [2.227, 4.441, -12.641], [2.234, 6.828, -11.071], [6.733, 6.767, -11.063], [2.247, 2.071, -10.996], [6.684, 2.041, -10.978], [4.475, 6.713, -9.339], [0.012, 6.72, -9.311], [8.936, 2.239, -9.291], [4.461, 2.221, -9.274], [-0.0, 0.01, -7.827], [0.003, 4.483, -7.835], [4.469, -0.016, -7.822], [4.469, 4.488, -7.836], [6.702, 8.936, -6.376], [6.702, 4.468, -6.376], [2.234, 0.0, -6.376], [2.234, 4.468, -6.376], [6.702, 6.702, -4.653], [6.702, 2.234, -4.653], [2.234, 6.702, -4.653], [2.234, 2.234, -4.653], [8.936, 6.702, -2.929], [0.0, 2.234, -2.929], [4.468, 6.702, -2.929], [4.468, 2.234, -2.929], [0.0, 0.0, -1.464], [0.0, 4.468, -1.464], [4.468, 0.0, -1.464], [4.468, 4.468, -1.464], [6.702, 8.936, 0.0], [6.702, 4.468, 0.0], [2.234, 0.0, 0.0], [2.234, 4.468, 0.0], [6.702, 6.702, 1.724], [6.702, 2.234, 1.724], [2.234, 6.702, 1.724], [2.234, 2.234, 1.724], [8.936, 6.702, 3.447], [0.0, 2.234, 3.447], [4.468, 6.702, 3.447], [4.468, 2.234, 3.447], [0.0, 0.0, 4.912], [0.0, 4.468, 4.912], [4.468, 0.0, 4.912], [4.468, 4.468, 4.912], [6.702, 8.936, 6.376], [6.702, 4.468, 6.376], [2.234, 0.0, 6.376], [2.234, 4.468, 6.376], [6.729, 6.696, 8.113], [6.665, 2.238, 8.067], [2.226, 6.696, 8.114], [2.286, 2.238, 8.068], [8.942, 2.253, 9.717], [4.474, 2.252, 9.851], [4.476, 6.655, 9.852], [8.943, 6.676, 9.887], [0.006, 0.075, 11.199], [4.475, 8.907, 11.24], [8.941, 4.376, 11.293], [4.473, 4.463, 11.384], [2.232, 0.143, 12.689], [6.717, 0.141, 12.69], [2.198, 4.283, 12.844], [6.748, 4.286, 12.847], [7.494, 6.774, 14.207], [1.474, 6.771, 14.208], [2.199, 1.98, 14.842], [6.758, 1.986, 14.833], [4.479, 6.428, 15.254], [4.481, 0.26, 15.748], [0.013, 0.107, 15.84], [6.684, 4.61, 16.042], [2.275, 4.609, 16.048], [0.01, 2.872, 16.633], [4.478, 2.871, 16.673], [6.716, 7.352, 16.852], [2.24, 7.353, 16.854], [2.232, 1.169, 17.638], [0.009, 5.553, 17.655], [6.723, 1.169, 17.628], [4.476, 5.445, 17.93], [2.212, 3.789, 18.783], [0.009, 8.308, 18.619], [6.737, 3.788, 18.778], [4.478, 8.336, 18.555], [2.246, 6.577, 19.579], [0.003, 2.07, 19.585], [6.705, 6.576, 19.578], [4.471, 2.095, 19.597], [2.247, 0.394, 20.478], [0.01, 4.832, 20.517], [6.69, 0.394, 20.471], [4.48, 4.802, 20.669], [2.248, 3.06, 21.574], [0.001, 7.614, 21.429], [6.703, 3.062, 21.574], [4.474, 7.61, 21.369], [2.226, 5.86, 22.321], [-0.0, 1.314, 22.479], [6.735, 5.865, 22.318], [4.478, 1.318, 22.528]]}, "structure_relaxed_in_r2scan": {"lattice_angstrom": [[8.936, 0.0, 0.0], [0.0, 8.936, 0.0], [-4.272, -0.039, 40.361]], "species": ["Ag", "Ag", "Ag", "Ag", "Ag", "Ag", "In", "In", "Ag", "Ag", "Ag", "In", "Ag", "In", "Te", "Te", "Te", "Te", "Cd", "Cd", "Cd", "Cd", "Te", "Te", "Te", "Te", "Zn", "Zn", "Zn", "Zn", "Te", "Te", "Te", "Te", "Cd", "Cd", "Cd", "Cd", "Te", "Te", "Te", "Te", "Zn", "Zn", "Zn", "Zn", "Te", "Te", "Te", "Te", "Cd", "Cd", "Cd", "Cd", "Te", "Te", "Te", "Te", "Zn", "Zn", "Zn", "Zn", "Te", "Te", "Te", "Te", "Cd", "Cd", "Cd", "Cd", "Te", "Te", "Te", "Te", "Zn", "Zn", "Zn", "Zn", "Te", "Te", "Te", "Te", "In", "In", "Ag", "Ag", "In", "Ag", "Ag", "Ag", "Ag", "In", "In", "Ag", "Ag", "Ag", "Ag", "Ag", "Ag", "Ag", "In", "Ag", "In", "Ag", "Ag", "Ag", "Ag", "Ag", "In", "Ag", "In", "Ag", "Ag", "Ag", "Ag", "Ag", "In", "Ag", "In"], "cartesian_positions_angstrom": [[4.281, 4.136, -17.038], [8.751, 4.127, -16.926], [1.982, 8.58, -17.094], [6.545, 8.581, -17.104], [6.467, 2.337, -16.033], [2.145, 2.34, -16.032], [4.277, 6.956, -16.108], [8.746, 6.912, -16.065], [6.491, 5.194, -15.369], [2.098, 5.204, -15.365], [8.888, 0.651, -14.907], [4.518, 0.555, -14.585], [4.343, 3.441, -14.301], [8.844, 3.42, -14.155], [2.126, 0.043, -12.914], [6.858, 8.936, -12.868], [6.554, 4.428, -12.622], [2.224, 4.461, -12.616], [2.233, 6.85, -11.064], [6.731, 6.79, -11.046], [2.232, 2.077, -11.007], [6.687, 2.058, -10.991], [4.472, 6.73, -9.334], [0.015, 6.723, -9.308], [8.932, 2.24, -9.288], [4.456, 2.222, -9.285], [-0.001, 0.009, -7.836], [0.002, 4.485, -7.845], [4.467, -0.008, -7.831], [4.467, 4.493, -7.855], [6.702, 8.936, -6.376], [6.702, 4.468, -6.376], [2.234, 0.0, -6.376], [2.234, 4.468, -6.376], [6.702, 6.702, -4.653], [6.702, 2.234, -4.653], [2.234, 6.702, -4.653], [2.234, 2.234, -4.653], [8.936, 6.702, -2.929], [0.0, 2.234, -2.929], [4.468, 6.702, -2.929], [4.468, 2.234, -2.929], [0.0, 0.0, -1.464], [0.0, 4.468, -1.464], [4.468, 0.0, -1.464], [4.468, 4.468, -1.464], [6.702, 8.936, 0.0], [6.702, 4.468, 0.0], [2.234, 0.0, 0.0], [2.234, 4.468, 0.0], [6.702, 6.702, 1.724], [6.702, 2.234, 1.724], [2.234, 6.702, 1.724], [2.234, 2.234, 1.724], [8.936, 6.702, 3.447], [0.0, 2.234, 3.447], [4.468, 6.702, 3.447], [4.468, 2.234, 3.447], [0.0, 0.0, 4.912], [0.0, 4.468, 4.912], [4.468, 0.0, 4.912], [4.468, 4.468, 4.912], [6.702, 8.936, 6.376], [6.702, 4.468, 6.376], [2.234, 0.0, 6.376], [2.234, 4.468, 6.376], [6.727, 6.695, 8.122], [6.662, 2.238, 8.08], [2.224, 6.695, 8.122], [2.288, 2.238, 8.081], [8.942, 2.242, 9.712], [4.476, 2.261, 9.845], [4.476, 6.656, 9.848], [8.943, 6.664, 9.88], [0.008, 0.072, 11.208], [4.48, 8.914, 11.238], [8.945, 4.358, 11.301], [4.477, 4.471, 11.404], [2.24, 0.124, 12.677], [6.718, 0.117, 12.685], [2.204, 4.269, 12.846], [6.753, 4.266, 12.846], [7.498, 6.752, 14.217], [1.476, 6.762, 14.218], [2.198, 1.964, 14.831], [6.775, 1.963, 14.836], [4.477, 6.474, 15.244], [4.483, 0.279, 15.833], [0.018, 0.137, 15.876], [6.654, 4.634, 16.101], [2.307, 4.628, 16.107], [0.012, 2.902, 16.598], [4.482, 2.896, 16.697], [6.723, 7.368, 16.868], [2.238, 7.362, 16.874], [2.236, 1.176, 17.627], [0.006, 5.546, 17.683], [6.716, 1.172, 17.622], [4.476, 5.451, 17.951], [2.201, 3.766, 18.828], [0.012, 8.303, 18.611], [6.741, 3.764, 18.821], [4.472, 8.321, 18.571], [2.241, 6.575, 19.609], [0.006, 2.073, 19.568], [6.701, 6.574, 19.602], [4.471, 2.112, 19.595], [2.253, 0.414, 20.452], [0.005, 4.838, 20.551], [6.68, 0.413, 20.439], [4.474, 4.799, 20.684], [2.247, 3.062, 21.586], [-0.009, 7.616, 21.392], [6.696, 3.063, 21.577], [4.467, 7.588, 21.364], [2.219, 5.882, 22.345], [-0.017, 1.313, 22.423], [6.718, 5.878, 22.341], [4.464, 1.305, 22.488]]}}, {"contact_face": "(110)", "contact_strains_percent": [6.7, 0.6], "area_angstrom2": 79.8, "formula": "Ag38Cd16In15Te36Zn16", "electron_barrier_eV": 0.67, "hole_barrier_eV": 0.81, "interface_energy_J_per_m2": 0.52, "k_mesh": [4, 2, 1], "largest_force_eV_per_angstrom": 0.061, "relaxation_settled": true, "thickest_mixed_layer_angstrom": 0.0, "contact_atoms": 53, "contact_atoms_over_3.6_angstrom_from_the_semiconductors": 38, "structure_from_the_learned_potential": {"lattice_angstrom": [[4.468, 4.468, 0.0], [-8.936, 8.936, 0.0], [0.756, 3.544, 41.064]], "species": ["In", "Ag", "Ag", "In", "Ag", "In", "Ag", "Ag", "Ag", "Ag", "Ag", "In", "Ag", "Ag", "Ag", "In", "Ag", "In", "Te", "Te", "Te", "Te", "Cd", "Cd", "Cd", "Cd", "Te", "Te", "Te", "Te", "Zn", "Zn", "Zn", "Zn", "Te", "Te", "Te", "Te", "Cd", "Cd", "Cd", "Cd", "Te", "Te", "Te", "Te", "Zn", "Zn", "Zn", "Zn", "Te", "Te", "Te", "Te", "Cd", "Cd", "Cd", "Cd", "Te", "Te", "Te", "Te", "Zn", "Zn", "Zn", "Zn", "Te", "Te", "Te", "Te", "Cd", "Cd", "Cd", "Cd", "Te", "Te", "Te", "Te", "Zn", "Zn", "Zn", "Zn", "Te", "Te", "Te", "Te", "In", "Ag", "In", "Ag", "Ag", "In", "Ag", "Ag", "Ag", "Ag", "Ag", "In", "In", "Ag", "Ag", "In", "Ag", "Ag", "Ag", "Ag", "Ag", "Ag", "Ag", "Ag", "In", "Ag", "In", "Ag", "In", "Ag", "Ag", "Ag", "Ag", "Ag", "Ag"], "cartesian_positions_angstrom": [[1.568, 2.988, -17.723], [-2.231, 11.171, -17.72], [-0.653, 0.708, -17.677], [-4.445, 8.999, -17.683], [-3.712, 3.774, -17.582], [-1.418, 5.944, -17.562], [1.307, 5.709, -16.375], [-1.978, 8.536, -16.234], [-6.958, 9.233, -16.264], [-4.778, 11.559, -16.24], [-1.094, 3.255, -16.109], [-4.126, 6.227, -16.049], [1.539, 2.903, -14.938], [-2.272, 11.14, -14.889], [0.387, 8.032, -14.734], [-0.446, 0.67, -14.727], [-4.49, 8.915, -14.69], [-0.153, 5.303, -14.122], [-2.136, 8.839, -13.005], [-6.805, 8.969, -12.919], [-2.417, 4.489, -12.666], [2.23, 4.461, -12.515], [-2.223, 11.084, -11.242], [-2.348, 6.816, -11.015], [-6.62, 10.992, -10.951], [-2.192, 2.347, -10.869], [-4.366, 11.141, -9.326], [-4.562, 6.72, -9.322], [-0.061, 6.721, -9.309], [0.063, 2.225, -9.251], [-0.004, 8.954, -7.838], [-4.466, 8.932, -7.831], [0.004, -0.037, -7.823], [0.003, 4.492, -7.82], [-2.234, 8.936, -6.376], [-6.702, 8.936, -6.376], [2.234, 4.468, -6.376], [-2.234, 4.468, -6.376], [-2.234, 6.702, -4.653], [-6.702, 6.702, -4.653], [2.234, 2.234, -4.653], [2.234, 6.702, -4.653], [0.0, 6.702, -2.929], [-4.468, 6.702, -2.929], [-4.468, 11.169, -2.929], [0.0, 2.234, -2.929], [0.0, 8.936, -1.464], [-4.468, 8.936, -1.464], [0.0, 0.0, -1.464], [0.0, 4.468, -1.464], [-2.234, 8.936, 0.0], [-6.702, 8.936, 0.0], [2.234, 4.468, 0.0], [-2.234, 4.468, 0.0], [-2.234, 6.702, 1.724], [-6.702, 6.702, 1.724], [2.234, 2.234, 1.724], [2.234, 6.702, 1.724], [0.0, 6.702, 3.447], [-4.468, 6.702, 3.447], [-4.468, 11.169, 3.447], [0.0, 2.234, 3.447], [0.0, 8.936, 4.912], [-4.468, 8.936, 4.912], [0.0, 0.0, 4.912], [0.0, 4.468, 4.912], [-2.234, 8.936, 6.376], [-6.702, 8.936, 6.376], [2.234, 4.468, 6.376], [-2.234, 4.468, 6.376], [-2.158, 6.698, 8.087], [-6.719, 6.701, 8.075], [2.194, 2.238, 8.096], [2.242, 6.703, 8.087], [-4.443, 6.64, 9.756], [-4.486, 11.205, 9.805], [-0.032, 2.322, 9.863], [0.046, 6.628, 9.876], [-4.46, 8.887, 11.132], [-4.38, 4.42, 11.224], [-0.041, 0.079, 11.237], [0.068, 4.472, 11.491], [-2.221, 8.944, 12.582], [-6.669, 9.056, 12.623], [-2.291, 4.528, 12.91], [2.347, 4.351, 12.941], [-2.89, 11.303, 14.211], [-2.173, 2.198, 14.647], [-2.776, 7.059, 14.711], [-5.709, 10.701, 14.689], [0.092, 4.434, 14.846], [0.54, 1.797, 15.969], [2.727, 4.122, 16.142], [-5.372, 7.652, 16.123], [-2.473, 4.632, 16.206], [-0.307, 6.887, 16.254], [-3.444, 9.737, 16.331], [-0.705, 9.496, 17.468], [-3.613, 12.476, 17.486], [-5.958, 10.306, 17.532], [-2.886, 7.238, 17.631], [2.246, 6.574, 17.613], [0.081, 4.328, 17.657], [2.692, 3.938, 19.022], [0.392, 1.694, 19.012], [-0.34, 6.958, 19.163], [-2.6, 4.708, 19.059], [-3.268, 9.9, 19.106], [-5.516, 7.637, 19.022], [2.263, 6.543, 20.477], [0.045, 4.313, 20.506], [-0.707, 9.543, 20.513], [-2.932, 7.316, 20.556], [-3.662, 12.494, 20.459], [-5.907, 10.25, 20.444], [0.418, 1.687, 21.874], [2.653, 3.922, 21.903], [-2.575, 4.681, 21.902], [-0.337, 6.904, 22.053], [-5.54, 7.645, 21.942], [-3.306, 9.935, 21.975]]}, "structure_relaxed_in_r2scan": {"lattice_angstrom": [[4.468, 4.468, 0.0], [-8.936, 8.936, 0.0], [0.756, 3.53, 41.116]], "species": ["In", "Ag", "Ag", "In", "Ag", "In", "Ag", "Ag", "Ag", "Ag", "Ag", "In", "Ag", "Ag", "Ag", "In", "Ag", "In", "Te", "Te", "Te", "Te", "Cd", "Cd", "Cd", "Cd", "Te", "Te", "Te", "Te", "Zn", "Zn", "Zn", "Zn", "Te", "Te", "Te", "Te", "Cd", "Cd", "Cd", "Cd", "Te", "Te", "Te", "Te", "Zn", "Zn", "Zn", "Zn", "Te", "Te", "Te", "Te", "Cd", "Cd", "Cd", "Cd", "Te", "Te", "Te", "Te", "Zn", "Zn", "Zn", "Zn", "Te", "Te", "Te", "Te", "Cd", "Cd", "Cd", "Cd", "Te", "Te", "Te", "Te", "Zn", "Zn", "Zn", "Zn", "Te", "Te", "Te", "Te", "In", "Ag", "In", "Ag", "Ag", "In", "Ag", "Ag", "Ag", "Ag", "Ag", "In", "In", "Ag", "Ag", "In", "Ag", "Ag", "Ag", "Ag", "Ag", "Ag", "Ag", "Ag", "In", "Ag", "In", "Ag", "In", "Ag", "Ag", "Ag", "Ag", "Ag", "Ag"], "cartesian_positions_angstrom": [[1.602, 2.988, -17.769], [-2.232, 11.167, -17.771], [-0.677, 0.693, -17.71], [-4.435, 9.022, -17.733], [-3.702, 3.835, -17.575], [-1.445, 5.96, -17.536], [1.269, 5.755, -16.393], [-1.978, 8.578, -16.281], [-6.948, 9.238, -16.358], [-4.78, 11.576, -16.264], [-1.061, 3.2, -16.126], [-4.147, 6.261, -16.067], [1.558, 2.881, -14.973], [-2.308, 11.171, -14.91], [0.323, 7.975, -14.718], [-0.377, 0.656, -14.69], [-4.515, 8.94, -14.735], [-0.131, 5.156, -14.119], [-2.173, 8.865, -13.008], [-6.77, 8.958, -12.877], [-2.451, 4.501, -12.651], [2.255, 4.443, -12.483], [-2.215, 11.091, -11.223], [-2.334, 6.826, -11.027], [-6.621, 10.99, -10.93], [-2.191, 2.346, -10.883], [-4.361, 11.134, -9.309], [-4.543, 6.716, -9.314], [-0.059, 6.719, -9.308], [0.056, 2.222, -9.241], [-0.004, 8.95, -7.848], [-4.468, 8.926, -7.836], [0.001, -0.04, -7.833], [0.001, 4.493, -7.83], [-2.234, 8.936, -6.376], [-6.702, 8.936, -6.376], [2.234, 4.468, -6.376], [-2.234, 4.468, -6.376], [-2.234, 6.702, -4.653], [-6.702, 6.702, -4.653], [2.234, 2.234, -4.653], [2.234, 6.702, -4.653], [0.0, 6.702, -2.929], [-4.468, 6.702, -2.929], [-4.468, 11.169, -2.929], [0.0, 2.234, -2.929], [0.0, 8.936, -1.464], [-4.468, 8.936, -1.464], [0.0, 0.0, -1.464], [0.0, 4.468, -1.464], [-2.234, 8.936, 0.0], [-6.702, 8.936, 0.0], [2.234, 4.468, 0.0], [-2.234, 4.468, 0.0], [-2.234, 6.702, 1.724], [-6.702, 6.702, 1.724], [2.234, 2.234, 1.724], [2.234, 6.702, 1.724], [0.0, 6.702, 3.447], [-4.468, 6.702, 3.447], [-4.468, 11.169, 3.447], [0.0, 2.234, 3.447], [0.0, 8.936, 4.912], [-4.468, 8.936, 4.912], [0.0, 0.0, 4.912], [0.0, 4.468, 4.912], [-2.234, 8.936, 6.376], [-6.702, 8.936, 6.376], [2.234, 4.468, 6.376], [-2.234, 4.468, 6.376], [-2.172, 6.699, 8.096], [-6.724, 6.701, 8.087], [2.192, 2.238, 8.108], [2.24, 6.701, 8.093], [-4.45, 6.638, 9.753], [-4.488, 11.206, 9.799], [-0.034, 2.316, 9.852], [0.041, 6.612, 9.85], [-4.482, 8.89, 11.142], [-4.371, 4.398, 11.208], [-0.039, 0.075, 11.242], [0.05, 4.465, 11.488], [-2.212, 8.907, 12.556], [-6.689, 9.073, 12.613], [-2.303, 4.527, 12.903], [2.331, 4.384, 12.919], [-2.635, 11.255, 14.214], [-2.164, 2.212, 14.669], [-2.871, 7.039, 14.695], [-5.658, 10.792, 14.651], [0.08, 4.452, 14.842], [0.553, 1.776, 15.888], [2.702, 4.152, 16.181], [-5.315, 7.586, 16.184], [-2.456, 4.642, 16.255], [-0.325, 6.875, 16.27], [-3.505, 9.782, 16.315], [-0.712, 9.453, 17.542], [-3.607, 12.492, 17.46], [-6.003, 10.337, 17.511], [-2.833, 7.294, 17.654], [2.248, 6.612, 17.618], [0.09, 4.311, 17.671], [2.687, 3.964, 19.04], [0.393, 1.698, 19.001], [-0.318, 6.918, 19.215], [-2.574, 4.763, 19.108], [-3.345, 9.911, 19.094], [-5.476, 7.606, 19.034], [2.275, 6.57, 20.482], [0.034, 4.301, 20.519], [-0.74, 9.526, 20.573], [-2.88, 7.352, 20.602], [-3.65, 12.497, 20.442], [-5.956, 10.208, 20.424], [0.413, 1.673, 21.864], [2.64, 3.875, 21.885], [-2.606, 4.71, 21.941], [-0.321, 6.893, 22.115], [-5.507, 7.649, 21.95], [-3.34, 9.946, 21.962]]}}, {"contact_face": "(100)", "contact_strains_percent": [-4.5, -4.5], "area_angstrom2": 79.8, "formula": "Ag43Cd16In16Te36Zn16", "electron_barrier_eV": 0.72, "hole_barrier_eV": 0.75, "interface_energy_J_per_m2": 0.53, "rough_electron_barriers_at_the_semiconductors_upper_and_lower_faces_from_the_field_in_its_middle_eV": [0.82, 0.62], "k_mesh": [4, 4, 1], "largest_force_eV_per_angstrom": 0.039, "relaxation_settled": true, "thickest_mixed_layer_angstrom": 0.0, "contact_atoms": 59, "contact_atoms_over_3.6_angstrom_from_the_semiconductors": 48, "structure_from_the_learned_potential": {"lattice_angstrom": [[8.936, 0.0, 0.0], [0.0, 8.936, 0.0], [-3.352, -1.917, 42.09]], "species": ["In", "Ag", "Ag", "In", "Ag", "Ag", "Ag", "In", "In", "In", "Ag", "Ag", "Ag", "Ag", "In", "Te", "Te", "Te", "Te", "Cd", "Cd", "Cd", "Cd", "Te", "Te", "Te", "Te", "Zn", "Zn", "Zn", "Zn", "Te", "Te", "Te", "Te", "Cd", "Cd", "Cd", "Cd", "Te", "Te", "Te", "Te", "Zn", "Zn", "Zn", "Zn", "Te", "Te", "Te", "Te", "Cd", "Cd", "Cd", "Cd", "Te", "Te", "Te", "Te", "Zn", "Zn", "Zn", "Zn", "Te", "Te", "Te", "Te", "Cd", "Cd", "Cd", "Cd", "Te", "Te", "Te", "Te", "Zn", "Zn", "Zn", "Zn", "Te", "Te", "Te", "Te", "Ag", "Ag", "Ag", "Ag", "In", "Ag", "Ag", "In", "Ag", "In", "In", "Ag", "In", "Ag", "Ag", "Ag", "Ag", "Ag", "Ag", "Ag", "Ag", "Ag", "Ag", "Ag", "Ag", "In", "Ag", "In", "Ag", "In", "Ag", "In", "Ag", "In", "Ag", "Ag", "Ag", "Ag", "Ag", "Ag", "Ag", "Ag", "Ag", "Ag"], "cartesian_positions_angstrom": [[4.777, 3.956, -16.772], [7.576, 3.27, -16.808], [3.943, 1.129, -16.715], [6.86, 0.432, -16.759], [2.784, 7.4, -16.638], [5.602, 6.742, -16.669], [1.941, 4.669, -16.682], [1.073, 1.802, -16.554], [8.436, 6.165, -16.49], [0.218, 8.472, -14.737], [5.855, 2.18, -14.725], [3.007, 2.786, -14.669], [4.158, 5.539, -14.492], [0.035, 4.109, -14.528], [4.506, 8.371, -14.458], [6.568, 4.454, -13.021], [6.84, 8.878, -12.728], [2.106, 4.659, -12.727], [2.265, 0.098, -12.656], [6.69, 2.362, -11.112], [6.721, 6.544, -11.074], [2.259, 2.444, -10.989], [2.235, 6.834, -10.89], [8.911, 2.245, -9.332], [4.499, 2.232, -9.312], [4.517, 6.685, -9.293], [8.898, 6.692, -9.273], [-0.008, 0.019, -7.837], [-0.0, 4.444, -7.824], [4.477, -0.004, -7.834], [4.471, 4.447, -7.825], [6.702, 8.936, -6.376], [6.702, 4.468, -6.376], [2.234, 0.0, -6.376], [2.234, 4.468, -6.376], [6.702, 6.702, -4.653], [6.702, 2.234, -4.653], [2.234, 6.702, -4.653], [2.234, 2.234, -4.653], [8.936, 6.702, -2.929], [0.0, 2.234, -2.929], [4.468, 6.702, -2.929], [4.468, 2.234, -2.929], [0.0, 0.0, -1.464], [0.0, 4.468, -1.464], [4.468, 0.0, -1.464], [4.468, 4.468, -1.464], [6.702, 8.936, 0.0], [6.702, 4.468, 0.0], [2.234, 0.0, 0.0], [2.234, 4.468, 0.0], [6.702, 6.702, 1.724], [6.702, 2.234, 1.724], [2.234, 6.702, 1.724], [2.234, 2.234, 1.724], [8.936, 6.702, 3.447], [0.0, 2.234, 3.447], [4.468, 6.702, 3.447], [4.468, 2.234, 3.447], [0.0, 0.0, 4.912], [0.0, 4.468, 4.912], [4.468, 0.0, 4.912], [4.468, 4.468, 4.912], [6.702, 8.936, 6.376], [6.702, 4.468, 6.376], [2.234, 0.0, 6.376], [2.234, 4.468, 6.376], [6.709, 6.701, 8.102], [6.683, 2.234, 8.1], [2.241, 6.697, 8.091], [2.272, 2.242, 8.089], [0.017, 2.242, 9.782], [0.013, 6.622, 9.826], [4.464, 6.678, 9.827], [4.469, 2.276, 9.854], [0.108, 8.913, 11.124], [4.507, -0.008, 11.218], [8.896, 4.393, 11.369], [4.512, 4.496, 11.387], [6.791, 0.154, 12.609], [2.248, 8.798, 12.747], [2.219, 4.384, 12.814], [6.718, 4.592, 12.88], [7.47, 6.982, 14.307], [6.435, 2.289, 14.387], [1.507, 6.568, 14.411], [4.807, 8.416, 14.571], [2.017, 2.078, 14.648], [8.735, 2.563, 16.27], [0.488, 8.433, 16.412], [8.595, 5.48, 16.37], [2.35, 4.384, 16.493], [5.276, 3.848, 16.378], [6.777, 0.436, 16.494], [3.965, 1.349, 16.55], [3.155, 7.37, 16.558], [5.894, 6.587, 16.623], [3.198, 2.909, 18.786], [2.258, 0.271, 18.668], [8.569, 1.166, 18.744], [7.705, 7.429, 18.703], [4.971, 8.351, 18.731], [4.113, 5.573, 18.672], [1.418, 6.491, 18.703], [0.558, 3.82, 18.726], [6.849, 4.731, 18.671], [5.885, 2.084, 18.75], [4.088, 1.163, 20.965], [1.402, 2.048, 20.979], [0.544, 8.285, 20.959], [6.806, 0.251, 20.937], [5.902, 6.519, 20.932], [3.22, 7.406, 20.924], [2.31, 4.734, 20.958], [8.565, 5.619, 20.957], [7.672, 2.95, 20.939], [5.002, 3.863, 20.956], [3.198, 3.016, 23.198], [2.345, 0.261, 23.167], [8.546, 1.07, 23.203], [7.684, 7.33, 23.262], [5.068, 8.326, 23.11], [4.107, 5.655, 23.178], [1.411, 6.486, 23.176], [0.446, 3.818, 23.215], [6.744, 4.721, 23.23], [5.904, 2.066, 23.117]]}, "structure_relaxed_in_r2scan": {"lattice_angstrom": [[8.936, 0.0, 0.0], [0.0, 8.936, 0.0], [-3.377, -1.912, 42.06]], "species": ["In", "Ag", "Ag", "In", "Ag", "Ag", "Ag", "In", "In", "In", "Ag", "Ag", "Ag", "Ag", "In", "Te", "Te", "Te", "Te", "Cd", "Cd", "Cd", "Cd", "Te", "Te", "Te", "Te", "Zn", "Zn", "Zn", "Zn", "Te", "Te", "Te", "Te", "Cd", "Cd", "Cd", "Cd", "Te", "Te", "Te", "Te", "Zn", "Zn", "Zn", "Zn", "Te", "Te", "Te", "Te", "Cd", "Cd", "Cd", "Cd", "Te", "Te", "Te", "Te", "Zn", "Zn", "Zn", "Zn", "Te", "Te", "Te", "Te", "Cd", "Cd", "Cd", "Cd", "Te", "Te", "Te", "Te", "Zn", "Zn", "Zn", "Zn", "Te", "Te", "Te", "Te", "Ag", "Ag", "Ag", "Ag", "In", "Ag", "Ag", "In", "Ag", "In", "In", "Ag", "In", "Ag", "Ag", "Ag", "Ag", "Ag", "Ag", "Ag", "Ag", "Ag", "Ag", "Ag", "Ag", "In", "Ag", "In", "Ag", "In", "Ag", "In", "Ag", "In", "Ag", "Ag", "Ag", "Ag", "Ag", "Ag", "Ag", "Ag", "Ag", "Ag"], "cartesian_positions_angstrom": [[4.774, 3.942, -16.812], [7.57, 3.249, -16.825], [3.935, 1.14, -16.717], [6.834, 0.42, -16.776], [2.832, 7.39, -16.672], [5.632, 6.702, -16.702], [1.966, 4.667, -16.718], [1.068, 1.822, -16.574], [8.473, 6.146, -16.518], [0.141, 8.505, -14.735], [5.812, 2.172, -14.724], [2.998, 2.826, -14.681], [4.179, 5.522, -14.513], [0.062, 4.091, -14.558], [4.521, 8.34, -14.457], [6.615, 4.447, -13.023], [6.83, 8.901, -12.697], [2.107, 4.658, -12.717], [2.249, 0.103, -12.675], [6.692, 2.384, -11.102], [6.721, 6.54, -11.082], [2.252, 2.442, -10.995], [2.223, 6.843, -10.9], [8.914, 2.249, -9.328], [4.495, 2.236, -9.316], [4.513, 6.684, -9.302], [8.893, 6.693, -9.272], [-0.01, 0.019, -7.845], [0.001, 4.447, -7.831], [4.476, -0.005, -7.845], [4.468, 4.453, -7.835], [6.702, 8.936, -6.376], [6.702, 4.468, -6.376], [2.234, 0.0, -6.376], [2.234, 4.468, -6.376], [6.702, 6.702, -4.653], [6.702, 2.234, -4.653], [2.234, 6.702, -4.653], [2.234, 2.234, -4.653], [8.936, 6.702, -2.929], [0.0, 2.234, -2.929], [4.468, 6.702, -2.929], [4.468, 2.234, -2.929], [0.0, 0.0, -1.464], [0.0, 4.468, -1.464], [4.468, 0.0, -1.464], [4.468, 4.468, -1.464], [6.702, 8.936, 0.0], [6.702, 4.468, 0.0], [2.234, 0.0, 0.0], [2.234, 4.468, 0.0], [6.702, 6.702, 1.724], [6.702, 2.234, 1.724], [2.234, 6.702, 1.724], [2.234, 2.234, 1.724], [8.936, 6.702, 3.447], [0.0, 2.234, 3.447], [4.468, 6.702, 3.447], [4.468, 2.234, 3.447], [0.0, 0.0, 4.912], [0.0, 4.468, 4.912], [4.468, 0.0, 4.912], [4.468, 4.468, 4.912], [6.702, 8.936, 6.376], [6.702, 4.468, 6.376], [2.234, 0.0, 6.376], [2.234, 4.468, 6.376], [6.709, 6.701, 8.103], [6.684, 2.232, 8.106], [2.235, 6.697, 8.101], [2.274, 2.242, 8.098], [0.019, 2.235, 9.784], [0.006, 6.617, 9.823], [4.472, 6.678, 9.816], [4.476, 2.277, 9.853], [0.098, 8.904, 11.137], [4.513, -0.01, 11.222], [8.9, 4.384, 11.377], [4.533, 4.502, 11.388], [6.781, 0.159, 12.635], [2.258, 8.782, 12.743], [2.239, 4.402, 12.796], [6.729, 4.586, 12.893], [7.494, 6.979, 14.331], [6.463, 2.307, 14.453], [1.52, 6.561, 14.441], [4.822, 8.378, 14.593], [2.061, 2.079, 14.599], [8.813, 2.507, 16.273], [0.481, 8.393, 16.434], [8.596, 5.446, 16.395], [2.318, 4.381, 16.508], [5.23, 3.848, 16.462], [6.794, 0.45, 16.534], [3.972, 1.349, 16.553], [3.158, 7.368, 16.605], [5.9, 6.588, 16.65], [3.198, 2.928, 18.803], [2.255, 0.277, 18.671], [8.547, 1.156, 18.772], [7.695, 7.419, 18.724], [4.969, 8.372, 18.762], [4.098, 5.594, 18.707], [1.412, 6.507, 18.754], [0.534, 3.832, 18.738], [6.826, 4.738, 18.707], [5.87, 2.087, 18.802], [4.074, 1.166, 20.969], [1.401, 2.044, 20.93], [0.547, 8.291, 20.95], [6.802, 0.23, 20.938], [5.877, 6.529, 20.94], [3.211, 7.42, 20.94], [2.297, 4.742, 20.957], [8.532, 5.624, 20.954], [7.662, 2.933, 20.927], [4.99, 3.876, 20.95], [3.178, 3.009, 23.161], [2.331, 0.27, 23.151], [8.532, 1.067, 23.154], [7.667, 7.328, 23.244], [5.051, 8.326, 23.088], [4.085, 5.652, 23.169], [1.383, 6.496, 23.147], [0.44, 3.819, 23.159], [6.738, 4.716, 23.195], [5.886, 2.066, 23.08]]}}], "notes_on_the_results": {"notes": ["in cells 1, 2, 3 and 4 the two interfaces together are rich in the semiconductor's anions, as the search could choose among a face's endings and add atoms; a real contact with fewer to draw on could have another barrier", "the search could add or remove atoms at the chemical potentials given, as if from a reservoir, and the interface energy includes what that gained; had the two crystals been their only source, with pure elements left over or the alloy's proportions shifted, the same cells would give 0.71 J/m², or less if those elements reacted in turn", "along (001) this ordered alloy is a stack of pure planes, and the search tried only three of each face's four endings, so which parent compound's layer meets the contact, and a surplus of up to a plane, may come from that limit or from only a slight preference"]}, "run_times": ["structure search with the learned potential PET-MAD, 4 runs (65 to 127 atoms): 259 to 697 s each on 16 vCPUs (AMD EPYC, Intel Xeon).", "r²SCAN relaxation in our DFT code, 4 runs (65 to 127 atoms): 46 to 311 s each on 16 vCPUs (AMD EPYC, Intel Xeon).", "r²SCAN single point in our DFT code (65 atoms): 371 s on 16 vCPUs (AMD EPYC).", "r²SCAN single point in our DFT code, 2 runs (119 to 127 atoms): 125 to 202 s each on 60 vCPUs (AMD EPYC).", "r²SCAN single point in our DFT code (121 atoms): 376 s on 16 vCPUs (Intel Xeon)."]}